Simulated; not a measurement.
{"series": "A free film of a compound in the phase tetragonal (P4₂/nmc) with (101) faces, 5 layers of cations thick, at its crystal's own lattice, with 1 × (HF taken up) on each face of the cell", "what_changes": "the compound", "about": "These values are gathered from the members' own records, and the series may have further members that aren't given here. A pair of members is compared in the methods that have both. The methods disagree on it if two put it in opposite orders, each by more than any stated margin, and it's otherwise too close to tell if one is within that margin. Signs are counted likewise. A percentage is null where the mean size is within the margin. Agreement between methods doesn't show that they're right.", "quantities": [{"quantity": "the mean surface energy of its two faces, against free HF at 0 K, in J/m²", "methods_and_checks": ["Single points, in VASP unless another code is named, on r²SCAN+rVV10 structures that the learned potential PET-MAD searched, at 0 K with static nuclei. One-shot HSE06 is HSE06's energy and levels on r²SCAN+rVV10's orbitals, without self-consistency. It hasn't been checked against measurements. A search with twice the effort, from another seed, found a lower form, by over 0.02 J/m², in 3 of 34 films with an ending or moved ions that keep their phase. The largest gain was 0.09 J/m², or 8% of their mean surface energy. The records give the forms so found, but a film with no such start may have missed as much."], "members": [{"member": "HfO2", "note": "The bare film that its change counts from is only metastable, 0.09 J/m² over one that has left the phase, in r²SCAN+rVV10.", "r²SCAN+rVV10": 0.668, "r²SCAN": 0.457, "PBEsol": 0.43, "LDA": 0.542, "one-shot HSE06": 0.389}, {"member": "ZrO2", "r²SCAN+rVV10": 0.636, "r²SCAN": 0.44, "PBEsol": 0.43, "LDA": 0.545, "one-shot HSE06": 0.393}, {"member": "Hf0.5Zr0.5O2", "note": "The bare film that its change counts from is only metastable, 0.03 J/m² over one that has left the phase, in r²SCAN+rVV10.", "r²SCAN+rVV10": 0.648, "r²SCAN": 0.443, "PBEsol": 0.428, "LDA": 0.542, "one-shot HSE06": 0.384}], "agreement": {"margin": 0.02, "all methods": {"on_each_member's_sign": {"agree": 3, "disagree": 0}, "on_each_pair's_order": {"agree": 0, "disagree": 0, "too_close_to_tell": 3}}, "r²SCAN against r²SCAN+rVV10": {"on_each_member's_sign": {"agree": 3, "disagree": 0}, "on_each_pair's_order": {"agree": 0, "disagree": 0, "too_close_to_tell": 3}, "mean_difference": -0.204, "mean_absolute_difference_as_percent_of_the_mean_size": 31.4, "mean_absolute_difference_in_changes_between_members_as_percent_of_their_mean_size": 46.9}, "PBEsol against r²SCAN+rVV10": {"on_each_member's_sign": {"agree": 3, "disagree": 0}, "on_each_pair's_order": {"agree": 0, "disagree": 0, "too_close_to_tell": 3}, "mean_difference": -0.221, "mean_absolute_difference_as_percent_of_the_mean_size": 34.0, "mean_absolute_difference_in_changes_between_members_as_percent_of_their_mean_size": 100.0}, "LDA against r²SCAN+rVV10": {"on_each_member's_sign": {"agree": 3, "disagree": 0}, "on_each_pair's_order": {"agree": 0, "disagree": 0, "too_close_to_tell": 3}, "mean_difference": -0.108, "mean_absolute_difference_as_percent_of_the_mean_size": 16.5, "mean_absolute_difference_in_changes_between_members_as_percent_of_their_mean_size": 109.4}, "one-shot HSE06 against r²SCAN+rVV10": {"on_each_member's_sign": {"agree": 3, "disagree": 0}, "on_each_pair's_order": {"agree": 0, "disagree": 0, "too_close_to_tell": 3}, "mean_difference": -0.262, "mean_absolute_difference_as_percent_of_the_mean_size": 40.3, "mean_absolute_difference_in_changes_between_members_as_percent_of_their_mean_size": 112.5}}}, {"quantity": "the film's energy over the compound's usual crystal, against free HF at 0 K, in meV per cation", "methods_and_checks": ["Single points, in VASP unless another code is named, on r²SCAN+rVV10 structures that the learned potential PET-MAD searched, at 0 K with static nuclei. One-shot HSE06 is HSE06's energy and levels on r²SCAN+rVV10's orbitals, without self-consistency. It hasn't been checked against measurements. A search with twice the effort, from another seed, found a lower form, by over 0.02 J/m², in 3 of 34 films with an ending or moved ions that keep their phase. The largest gain was 0.09 J/m², or 8% of their mean surface energy. The records give the forms so found, but a film with no such start may have missed as much."], "members": [{"member": "HfO2", "note": "The bare film that its change counts from is only metastable, 0.09 J/m² over one that has left the phase, in r²SCAN+rVV10.", "r²SCAN+rVV10": 314.2, "r²SCAN": 274.9, "PBEsol": 254.8, "LDA": 265.7, "one-shot HSE06": 264.0}, {"member": "ZrO2", "r²SCAN+rVV10": 241.5, "r²SCAN": 204.5, "PBEsol": 200.7, "LDA": 209.5, "one-shot HSE06": 208.2}, {"member": "Hf0.5Zr0.5O2", "note": "The bare film that its change counts from is only metastable, 0.03 J/m² over one that has left the phase, in r²SCAN+rVV10.", "r²SCAN+rVV10": 277.1, "r²SCAN": 238.8, "PBEsol": 227.1, "LDA": 237.1, "one-shot HSE06": 234.0}], "agreement": {"margin": 3.0, "all methods": {"on_each_member's_sign": {"agree": 3, "disagree": 0}, "on_each_pair's_order": {"agree": 3, "disagree": 0}}, "r²SCAN against r²SCAN+rVV10": {"on_each_member's_sign": {"agree": 3, "disagree": 0}, "on_each_pair's_order": {"agree": 3, "disagree": 0}, "mean_difference": -38.2, "mean_absolute_difference_as_percent_of_the_mean_size": 13.8, "mean_absolute_difference_in_changes_between_members_as_percent_of_their_mean_size": 3.2}, "PBEsol against r²SCAN+rVV10": {"on_each_member's_sign": {"agree": 3, "disagree": 0}, "on_each_pair's_order": {"agree": 3, "disagree": 0}, "mean_difference": -50.1, "mean_absolute_difference_as_percent_of_the_mean_size": 18.0, "mean_absolute_difference_in_changes_between_members_as_percent_of_their_mean_size": 25.6}, "LDA against r²SCAN+rVV10": {"on_each_member's_sign": {"agree": 3, "disagree": 0}, "on_each_pair's_order": {"agree": 3, "disagree": 0}, "mean_difference": -40.2, "mean_absolute_difference_as_percent_of_the_mean_size": 14.5, "mean_absolute_difference_in_changes_between_members_as_percent_of_their_mean_size": 22.7}, "one-shot HSE06 against r²SCAN+rVV10": {"on_each_member's_sign": {"agree": 3, "disagree": 0}, "on_each_pair's_order": {"agree": 3, "disagree": 0}, "mean_difference": -42.2, "mean_absolute_difference_as_percent_of_the_mean_size": 15.2, "mean_absolute_difference_in_changes_between_members_as_percent_of_their_mean_size": 23.2}}}, {"quantity": "the film's gap, in eV", "methods_and_checks": ["Single points, in VASP unless another code is named, on r²SCAN+rVV10 structures that the learned potential PET-MAD searched, at 0 K with static nuclei. One-shot HSE06 is HSE06's energy and levels on r²SCAN+rVV10's orbitals, without self-consistency. The crystals' ionisation energies in HSE06, one-shot or self-consistent, against 9 from photoemission on oxides and GaN: 7% off on average (our mark is 10%), and 3 are too large in size; the changes between them are 71% off (mark 50%), and 24 of 27 go the right way. This missed our marks. A search with twice the effort, from another seed, found a lower form, by over 0.02 J/m², in 3 of 34 films with an ending or moved ions that keep their phase. The largest gain was 0.09 J/m², or 8% of their mean surface energy. The records give the forms so found, but a film with no such start may have missed as much. With hydrogen on the faces, the levels depend on which of several nearly tied arrangements is lowest. In 33 of our first 94 watered films with several forms, those within 0.1 eV of each other differed by over 0.5 eV in the vacuum's step, and by up to 1.9 eV, or 30% of an ionisation energy. One-shot gaps are wider than self-consistent ones by 10% in TiO2, 32% in CeO2, and within 5% of them in our other compounds that had both."], "members": [{"member": "HfO2", "note": "The bare film that its change counts from is only metastable, 0.09 J/m² over one that has left the phase, in r²SCAN+rVV10.", "r²SCAN+rVV10": 4.95, "one-shot HSE06": 6.17}, {"member": "ZrO2", "r²SCAN+rVV10": 4.54, "one-shot HSE06": 5.79}, {"member": "Hf0.5Zr0.5O2", "note": "The bare film that its change counts from is only metastable, 0.03 J/m² over one that has left the phase, in r²SCAN+rVV10.", "r²SCAN+rVV10": 4.71, "one-shot HSE06": 5.97}], "agreement": {"margin": 0.05, "one-shot HSE06 against r²SCAN+rVV10": {"on_each_member's_sign": {"agree": 3, "disagree": 0}, "on_each_pair's_order": {"agree": 3, "disagree": 0}, "mean_difference": 1.24, "mean_absolute_difference_as_percent_of_the_mean_size": 26.3, "mean_absolute_difference_in_changes_between_members_as_percent_of_their_mean_size": 9.8}}}, {"quantity": "the crystal's ionisation energy through the film's faces, as their mean, in eV", "methods_and_checks": ["Single points, in VASP unless another code is named, on r²SCAN+rVV10 structures that the learned potential PET-MAD searched, at 0 K with static nuclei. One-shot HSE06 is HSE06's energy and levels on r²SCAN+rVV10's orbitals, without self-consistency. The crystals' ionisation energies in HSE06, one-shot or self-consistent, against 9 from photoemission on oxides and GaN: 7% off on average (our mark is 10%), and 3 are too large in size; the changes between them are 71% off (mark 50%), and 24 of 27 go the right way. This missed our marks. A search with twice the effort, from another seed, found a lower form, by over 0.02 J/m², in 3 of 34 films with an ending or moved ions that keep their phase. The largest gain was 0.09 J/m², or 8% of their mean surface energy. The records give the forms so found, but a film with no such start may have missed as much. With hydrogen on the faces, the levels depend on which of several nearly tied arrangements is lowest. In 33 of our first 94 watered films with several forms, those within 0.1 eV of each other differed by over 0.5 eV in the vacuum's step, and by up to 1.9 eV, or 30% of an ionisation energy. One-shot gaps are wider than self-consistent ones by 10% in TiO2, 32% in CeO2, and within 5% of them in our other compounds that had both."], "members": [{"member": "HfO2", "note": "The bare film that its change counts from is only metastable, 0.09 J/m² over one that has left the phase, in r²SCAN+rVV10.", "r²SCAN+rVV10": 7.87, "one-shot HSE06": 8.58}, {"member": "ZrO2", "r²SCAN+rVV10": 7.83, "one-shot HSE06": 8.54}, {"member": "Hf0.5Zr0.5O2", "note": "The bare film that its change counts from is only metastable, 0.03 J/m² over one that has left the phase, in r²SCAN+rVV10.", "r²SCAN+rVV10": 7.85, "one-shot HSE06": 8.56}], "agreement": {"margin": 0.05, "one-shot HSE06 against r²SCAN+rVV10": {"on_each_member's_sign": {"agree": 3, "disagree": 0}, "on_each_pair's_order": {"agree": 0, "disagree": 0, "too_close_to_tell": 3}, "mean_difference": 0.71, "mean_absolute_difference_as_percent_of_the_mean_size": 9.0, "mean_absolute_difference_in_changes_between_members_as_percent_of_their_mean_size": null}}}, {"quantity": "the energy of the change from the bare film, against free HF at 0 K, in eV for each (HF taken up)", "methods_and_checks": ["Single points, in VASP unless another code is named, on r²SCAN+rVV10 structures that the learned potential PET-MAD searched, at 0 K with static nuclei. One-shot HSE06 is HSE06's energy and levels on r²SCAN+rVV10's orbitals, without self-consistency. It hasn't been checked against measurements. A search with twice the effort, from another seed, found a lower form, by over 0.02 J/m², in 3 of 34 films with an ending or moved ions that keep their phase. The largest gain was 0.09 J/m², or 8% of their mean surface energy. The records give the forms so found, but a film with no such start may have missed as much."], "members": [{"member": "HfO2", "note": "The bare film that its change counts from is only metastable, 0.09 J/m² over one that has left the phase, in r²SCAN+rVV10.", "r²SCAN+rVV10": -2.48, "r²SCAN": -2.397, "PBEsol": -2.265, "LDA": -2.61, "one-shot HSE06": -2.271}, {"member": "ZrO2", "r²SCAN+rVV10": -2.34, "r²SCAN": -2.268, "PBEsol": -2.16, "LDA": -2.456, "one-shot HSE06": -2.176}, {"member": "Hf0.5Zr0.5O2", "note": "The bare film that its change counts from is only metastable, 0.03 J/m² over one that has left the phase, in r²SCAN+rVV10.", "r²SCAN+rVV10": -2.419, "r²SCAN": -2.344, "PBEsol": -2.22, "LDA": -2.539, "one-shot HSE06": -2.239}], "agreement": {"margin": 0.03, "all methods": {"on_each_member's_sign": {"agree": 3, "disagree": 0}, "on_each_pair's_order": {"agree": 3, "disagree": 0}}, "r²SCAN against r²SCAN+rVV10": {"on_each_member's_sign": {"agree": 3, "disagree": 0}, "on_each_pair's_order": {"agree": 3, "disagree": 0}, "mean_difference": 0.0767, "mean_absolute_difference_as_percent_of_the_mean_size": 3.2, "mean_absolute_difference_in_changes_between_members_as_percent_of_their_mean_size": 7.9}, "PBEsol against r²SCAN+rVV10": {"on_each_member's_sign": {"agree": 3, "disagree": 0}, "on_each_pair's_order": {"agree": 3, "disagree": 0}, "mean_difference": 0.198, "mean_absolute_difference_as_percent_of_the_mean_size": 8.2, "mean_absolute_difference_in_changes_between_members_as_percent_of_their_mean_size": 25.0}, "LDA against r²SCAN+rVV10": {"on_each_member's_sign": {"agree": 3, "disagree": 0}, "on_each_pair's_order": {"agree": 3, "disagree": 0}, "mean_difference": -0.122, "mean_absolute_difference_as_percent_of_the_mean_size": 5.1, "mean_absolute_difference_in_changes_between_members_as_percent_of_their_mean_size": 10.0}, "one-shot HSE06 against r²SCAN+rVV10": {"on_each_member's_sign": {"agree": 3, "disagree": 0}, "on_each_pair's_order": {"agree": 3, "disagree": 0}, "mean_difference": 0.184, "mean_absolute_difference_as_percent_of_the_mean_size": 7.6, "mean_absolute_difference_in_changes_between_members_as_percent_of_their_mean_size": 32.1}}}, {"quantity": "the mean surface stress, in N/m", "methods_and_checks": ["Single points, in VASP unless another code is named, on r²SCAN+rVV10 structures that the learned potential PET-MAD searched, at 0 K with static nuclei. One-shot HSE06 is HSE06's energy and levels on r²SCAN+rVV10's orbitals, without self-consistency. It hasn't been checked against measurements. A search with twice the effort, from another seed, found a lower form, by over 0.02 J/m², in 3 of 34 films with an ending or moved ions that keep their phase. The largest gain was 0.09 J/m², or 8% of their mean surface energy. The records give the forms so found, but a film with no such start may have missed as much."], "members": [{"member": "HfO2", "note": "The bare film that its change counts from is only metastable, 0.09 J/m² over one that has left the phase, in r²SCAN+rVV10.", "r²SCAN+rVV10": 2.86}, {"member": "ZrO2", "r²SCAN+rVV10": 2.64}, {"member": "Hf0.5Zr0.5O2", "note": "The bare film that its change counts from is only metastable, 0.03 J/m² over one that has left the phase, in r²SCAN+rVV10.", "r²SCAN+rVV10": 2.67}]}]}